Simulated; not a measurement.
{"formula": "CaTiSb3", "space_group": "Pbcm", "property": "electric field gradients and quadrupole couplings", "method": {"name": "r²SCAN+rVV10", "program": "dft", "known_error": "In our tests on 74 crystals, none a known magnet or with a U, 83 quadrupole couplings lay typically 10% from the measured ones, but small ones can be far off, and in four salts with nearly degenerate d orbitals Fe's Mössbauer splittings were mostly 1.6 to 3 times too large."}, "notes": ["The gradients are for atoms at rest. Vzz is the tensor's principal value of largest size. A coupling is the size of eQVzz/h, for the isotope's tabulated quadrupole moment Q (Stone, IAEA, INDC(NDS)-0833, 2021). A site's number counts its element's sites in the structure's order.", "Spin–orbit coupling is left out, which can move the gradients at and beside Sb. In our tests it moved some heavy elements' by next to nothing, and Bi's in Bi₂Se₃ by over half.", "The gradients are those of the magnetic state, whose order, uneven filling of the orbitals or slight distortion can give a site a gradient or an asymmetry that the structure's symmetry forbids. Where it makes a site's atoms differ, the largest is given. An NQR line leaves out the hyperfine field of that order, which would split it."], "caution": "Some of these results are doubtful; see the notes after them.", "values": {"sites": {"Ca": {"Vzz_1e21_V_per_m2": -0.58, "asymmetry": 0.24, "isotope": "43Ca", "quadrupole_coupling_size_MHz": 0.57, "highest_NQR_line_MHz": 0.121}, "Ti": {"Vzz_1e21_V_per_m2": -2.9, "asymmetry": 0.17, "isotope": "49Ti", "quadrupole_coupling_size_MHz": 17.3, "highest_NQR_line_MHz": 3.7}, "Sb1": {"Vzz_1e21_V_per_m2": -42.6, "asymmetry": 0.04, "Vzz_axis": "along a", "isotope": "121Sb", "quadrupole_coupling_size_MHz": 560, "highest_NQR_line_MHz": 168}, "Sb2": {"Vzz_1e21_V_per_m2": 30.1, "asymmetry": 0.32, "Vzz_axis": "towards a neighbouring Sb", "isotope": "121Sb", "quadrupole_coupling_size_MHz": 395, "highest_NQR_line_MHz": 116}, "Sb3": {"Vzz_1e21_V_per_m2": 18.5, "asymmetry": 0.47, "Vzz_axis": "towards a neighbouring Sb", "isotope": "121Sb", "quadrupole_coupling_size_MHz": 243, "highest_NQR_line_MHz": 70.0}}}, "structure": {"cell": {"a": 13.475, "b": 6.15, "c": 6.207}, "sites": [["Ca", "4d", 0.1854, 0.0097, 0.25], ["Ti", "4c", 0.5895, 0.25, 0], ["Sb", "4c", 0.9966, 0.25, 0], ["Sb", "4d", 0.2815, 0.4991, 0.25], ["Sb", "4d", 0.427, 0.1204, 0.25]], "relaxed_in": "r²SCAN+rVV10", "starting_structure": "a calculated one from the Alexandria database"}, "ground_state": {"method": "r²SCAN+rVV10", "program": "dft", "energy_above_hull_meV_per_atom": 34, "magnetic_order": "ferromagnetic", "kind_of_order_is_decided_in_this_method": false}, "notes_on_the_results": {"notes": ["By Löwdin's projections, Sb1's p orbital along the axis of Vzz holds 1.49 electrons, and the two across it 1.00 each on average; Sb2's p orbital along the axis of Vzz holds 1.07 electrons, and the two across it 1.36 each on average; Sb3's p orbital along the axis of Vzz holds 1.06 electrons, and the two across it 1.25 each on average. These counts move charge from anions to cations, so they compare only between sites with like neighbours, and to about 0.03 electron. In our tests such counts followed large changes of a gradient, but not always those of about 10%.", "At Ca and Ti, a coarser mesh of k-points may change the gradient by up to a quarter, or by 0.04 × 10²¹ V/m² where it is small.", "The remaining notes are on the crystal's structure and ground state.", "The magnetic order is undecided, since the lowest states are too close to rank with confidence. DFT often gives a metal weak moments that the real one lacks, so this one's may not be real."]}, "run_times": {"this_property": ["r²SCAN+rVV10 single point with electric field gradients, 2 runs (20 atoms, spin-polarised): 1.7 min (180 k-points) and 5.5 min (360 k-points) on 16 vCPUs (Intel Xeon).", "r²SCAN+rVV10 single point (20 atoms, 196 k-points, spin-polarised): 2.9 min on 16 vCPUs (Intel Xeon).", "Together these used 2.7 vCPU-hours."]}}